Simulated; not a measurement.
{"material": "amorphous Ge₂₇Se₅₀S₂₃", "nominal_atomic_percent": {"Ge": 27.0, "S": 23.0, "Se": 50.0}, "how_its_cells_were_made": "A learned potential (a NEP) cooled 6 melts of about 100 atoms (starting temperature 1200 K) at 0.7 K/ps, under 0.3 GPa, and another, PET-MAD, annealed them. VASP, in r²SCAN+rVV10 without spin, then relaxed each glass's atoms and volume at 0 K. The melts were cooled under a load, which was chosen to bring six trial glasses near their measured densities. So fast a quench leaves more disorder than a real glass has, and the composition may really crystallise or unmix.", "cell": "Number 4 of 6. One cell's values scatter about the glass's.", "atoms_in_the_cell": {"Ge": 27, "S": 23, "Se": 50}, "structure": {"method": "A learned potential's quench, last relaxed in r²SCAN+rVV10 by our DFT code.", "cubic_cell_side_angstrom": 14.398, "positions_angstrom": {"Ge": [[2.52, 3.61, 1.88], [9.12, 1.04, 11.2], [3.17, 0.41, 11.13], [6.07, 1.07, 10.89], [4.73, 8.51, 2.08], [12.62, 11.23, 12.67], [12.12, 5.13, 0.35], [0.43, 13.42, 11.45], [6.32, 3.31, 6.68], [3.31, 7.57, 13.34], [8.02, 8.8, 3.27], [1.39, 12.18, 6.08], [0.91, 4.82, 12.87], [4.31, 12.05, 6.34], [9.58, 2.79, 8.03], [2.8, 9.04, 5.23], [1.36, 5.77, 4.84], [7.08, 10.09, 11.31], [11.93, 8.36, 13.66], [5.61, 1.63, 1.69], [7.19, 9.77, 14.35], [8.15, 6.03, 7.04], [12.05, 1.78, 1.28], [13.32, 5.15, 6.43], [3.51, 9.33, 10.85], [5.15, 0.12, 4.5], [8.52, 0.71, 1.88]], "S": [[11.68, 11.79, 10.75], [7.65, 4.62, 5.41], [7.11, 1.36, 3.53], [1.6, 4.66, 10.68], [8.78, 8.77, 1.17], [9.74, 7.67, 4.19], [3.01, 12.69, 4.59], [11.45, 4.42, 5.44], [6.7, 8.36, 12.67], [2.53, 12.67, 11.4], [4.74, 0.75, 12.66], [13.8, 6.88, 5.09], [4.73, 6.9, 0.51], [1.6, 9.67, 9.63], [9.08, 12.94, 1.63], [7.31, 1.49, 0.2], [7.67, 1.72, 7.56], [12.44, 7.25, 1.09], [11.3, 10.43, 14.26], [4.67, 9.85, 6.15], [1.28, 6.78, 13.86], [5.51, 10.42, 1.25], [10.17, 2.08, 2.47]], "Se": [[0.97, 1.32, 11.25], [13.15, 14.38, 2.34], [4.14, 14.3, 1.61], [1.74, 5.77, 2.51], [11.2, 2.43, 6.3], [5.22, 10.68, 9.9], [0.64, 9.95, 5.79], [3.96, 7.01, 11.13], [6.26, 13.26, 6.51], [9.4, 12.17, 3.7], [7.58, 2.85, 11.29], [3.07, 6.85, 6.06], [10.11, 7.8, 12.28], [10.2, 0.09, 13.11], [5.39, 4.59, 8.51], [4.89, 3.85, 1.97], [13.87, 12.99, 13.55], [7.68, 11.66, 13.02], [9.72, 5.47, 12.35], [9.42, 5.01, 8.77], [7.53, 10.91, 4.29], [6.12, 6.77, 8.01], [6.11, 7.42, 3.65], [12.32, 12.58, 5.17], [0.88, 3.83, 6.14], [14.07, 9.25, 12.68], [8.78, 9.53, 9.74], [7.65, 13.75, 10.43], [2.0, 3.04, 14.01], [9.74, 4.84, 0.19], [8.07, 10.99, 7.99], [10.83, 1.57, 9.67], [11.45, 11.24, 6.86], [14.07, 13.79, 6.15], [11.86, 1.78, 13.29], [2.68, 12.41, 8.05], [1.56, 1.97, 3.36], [9.34, 7.99, 6.33], [13.02, 5.58, 8.76], [4.39, 1.07, 9.21], [13.23, 3.76, 1.89], [2.62, 9.25, 2.86], [4.5, 2.34, 5.59], [14.25, 3.78, 9.64], [0.2, 8.27, 10.5], [1.11, 0.21, 1.88], [13.54, 12.4, 9.7], [9.76, 12.57, 7.93], [3.07, 9.91, 13.11], [12.94, 4.88, 12.53]]}}, "density": {"method": "The volume that VASP's r²SCAN+rVV10 gave after the learned potential's quench.", "known_error": "It was about 4% under the measured density in 32 chalcogenide glasses and films.", "g_per_cm3": 3.7}, "thermal_conductivity": {"method": "Calculated by the harmonic theory of Allen and Feldman, in r²SCAN+rVV10 without spin, by our plane-wave PAW DFT code. That relaxed the cell's atoms again at its volume, to 0.003 eV/Å, and found its force constants by perturbation theory, at 300 eV and Γ. They were interpolated to 4×4×4 wavevectors, with the long-ranged forces of the Born charges. A mode's diffusivity sums its couplings to the others by the heat flux, and we gave that sum's delta function a Gaussian's standard deviation of 0.47 meV, which is four spacings of the lower half of the modes. The modes have Bose–Einstein statistics, and the structure is frozen at every temperature. Anharmonicity, the long free paths of sound waves, any electrons' heat and a film's interfaces are left out.", "known_error": "It usually reads low, and it failed its check on changes. For about 35 chalcogenide glasses and films at room temperature, it gave a median of about 0.75 of the measured value, and 0.6 to 1.15 for eight in ten. Most bulk selenides read about 0.7, as did Ge₂Sb₂Te₅, the best-measured film, while one laboratory's films and two Te-rich glasses mostly read high. It followed the changes among bulk Ge–Ga–Se glasses, but among like tellurides it did worse than assuming none. Other temperatures are unchecked, and many such glasses soften or crystallise below 600 K.", "cautions": ["Some of these results are doubtful; see the notes after them."], "at_300_k_w_per_m_k": 0.15, "along_x_y_and_z_at_300_k_w_per_m_k": [0.168, 0.139, 0.143], "by_temperature_w_per_m_k": {"100 K": 0.132, "150 K": 0.142, "200 K": 0.146, "250 K": 0.148, "300 K": 0.15, "400 K": 0.151, "500 K": 0.152, "600 K": 0.152}, "notes_on_the_results": {"cautions": ["In this cell, some interpolated modes away from Γ are imaginary, and are left out."]}}, "dielectric_response": {"method": "Perturbation theory in r²SCAN+rVV10 by our DFT code, on one shifted k-point, with the ions' part from the harmonic modes at Γ. One soft mode can dominate that part in a cell.", "known_error": "These weren't checked against measurements, and defect levels in a quenched cell's gap can inflate them. In 99 chalcogenide cells the electronic constant was a median 6% above that of a method in VASP, and the static one 9%.", "electronic_dielectric_constant": 5.89, "static_dielectric_constant": 9.69, "mean_born_charges_e": {"Ge": 2.47, "S": -1.33, "Se": -0.72}}, "run_times": ["r²SCAN+rVV10 relaxation, perturbation theory with a field and Allen–Feldman sums in our DFT code (100 atoms): 1,027 s on 16 vCPUs (AMD EPYC)."]}